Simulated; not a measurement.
{"compound": "Cu(C10H12NO)2", "formula": "C20H24CuN2O2", "g_per_mol": 388.0, "ligands_with_charges_guessed_from_their_bond_lengths": {"C10H12NO": "CC(C)N=c1cccccc1[O-], bound by 1 N and 1 O"}, "crystal": "The start is a measured structure (at 233 K, Pittracher et al., 2014, doi:10.1021/om401200t; COD 4082933). As it's used here, it's in P4_12_12 and is made of molecules, with 4 C20H24CuN2O2 in a primitive cell.", "method": "Plane-wave PAW DFT in VASP 6.6.1, at 520 eV, without spin–orbit coupling. rev-vdW-DF2 relaxed the crystal, with its cell and in its starting symmetry unless a mode at Γ proved clearly unstable, and the free molecule. r²SCAN-D4, r²SCAN+rVV10 and, in all but the dearest crystals, PBE0-D4 are single points on those structures. The compound is taken to stay this crystal and to evaporate whole: melting, other crystal forms, the loss of a ligand and decomposition weren't calculated, so a value doesn't show that it can be sublimed. Each molecule is in a cube that keeps it over 9 Å from its images, with a dipole correction. The crystal's k-mesh is 2×2×2 for its energies, in a primitive cell of 11.8×11.8×13.2 Å, and repeats over at least 10.5 Å for its relaxation. PBE0's exact exchange is cut off at 7 Å in both phases. No larger or smaller molecule was tried in the vapour. Every method shares rev-vdW-DF2's harmonic vibrations. The crystal has no thermal expansion or disorder, which overstates the entropy of sublimation and the pressure. The gas is ideal, with one conformer and any mirror image. Above its melting point the real pressure is the liquid's, which is lower. The vibrations come from finite differences, of 0.007 Å in the gas and 0.007 Å in the crystal, in a cell of 196 atoms at one k-point, with Phonopy and no dipole–dipole correction. Imaginary modes count as real, and none as under 8 cm⁻¹. By our own approximation, each group that can turn has a weak further spring, so that its entropy tends to a free rotor's and doesn't grow without limit.", "known_errors": ["In a check against measurements, rev-vdW-DF2 met our marks for enthalpies and temperatures, but missed our mark for changes between like compounds. They're mostly halides, carbonyls, cyclopentadienyls and β-diketonates, with no amide or alkoxide. Some vibrations, single points and gases' shapes were redone after its first scores.", "On 69 measured crystals the enthalpy's mean error was 13% in rev-vdW-DF2, 13% in r²SCAN-D4, 19% in r²SCAN+rVV10 and 11% in PBE0-D4, with biases of +8%, +3%, +17% and +3%. Part of that is the measurements', as two of one compound differ by 13% on average, in the 39 that have several. In rev-vdW-DF2 the change between 92 like pairs was off by 14 kJ/mol (81% of its mean size), with the right sign in 40 of the 53 changes of 10 kJ/mol or more.", "On 29, the kelvins at which a measured pressure is reached were off by 8%, 12%, 8% and 12%, in that order of methods, and the pressures by a mean 1.0, 1.6, 1.0 and 1.7 powers of ten. For the 16 metal-organics, hypothetical packings included, log10 of the calculated pressure over the measured one averaged +1.2, +1.9, +0.1 and +2.4, and 9 M(acac)3's entropies of sublimation were 12 to 20% too high, which r²SCAN+rVV10's high enthalpies offset.", "Hypothetical packings were off by 24% in 25 enthalpies and 15% in 6 temperatures, in rev-vdW-DF2. The worst temperature, ZrBr4's, was off by -44%.", "A second DFT program, our DFT code, repeated 44 early crystals' static energies on the same structures. It differed by a mean 1.5% in r²SCAN+rVV10, but was always lower in rev-vdW-DF2: by 4 to 7% for compounds with carbon, and by up to 18% for halides.", "In small crystals, 680 eV (six tested) or finer grids (five) moved the static energies by 0.6% at most. Another 3 Å on the least vacuum and the mesh's least repeat (eleven) moved them by up to 0.3%, or 2% in SbI3. A larger cell for the vibrations moved six crystals' entropies by up to 1.6%, and their lowest optical modes by up to 7%, but in 39 whose first cell had forces of over 0.04 eV/Å it moved the entropy by up to 6%, and in 17 of those a low mode by 10 to 58%. ", "For a random 30 early molecules of over 35 atoms, a longer search of the gas's shapes, from another seed, gained at most 0.6 kJ/mol (0.3% of the static energy). "], "spin": {"net_unpaired_electrons": "1", "about": "The lowest that was found in r²SCAN, for the molecule in its starting shape. It's held in both phases, with the crystal's molecules parallel.", "others_in_kJ_per_mol_above_it": {"3": 202}}, "sublimation": [{"change": "Cu(C10H12NO)2, crystal → Cu(C10H12NO)2, gas", "static_energy_kJ_per_mol": {"rev-vdW-DF2": 152.2, "r²SCAN-D4": 146.4, "r²SCAN+rVV10": 161.3, "PBE0-D4": 142.5, "range": "18.8 kJ/mol, 12% of their mean size"}, "enthalpy_at_298_K_kJ_per_mol": {"rev-vdW-DF2": 148.0, "r²SCAN-D4": 142.2, "r²SCAN+rVV10": 157.1, "PBE0-D4": 138.3, "range": "18.8 kJ/mol, 13% of their mean size"}, "entropy_at_298_K_and_1_bar_J_per_mol_K": 253, "zero_point_change_kJ_per_mol": -3.8}], "vapour_pressure_over_the_crystal": {"°C": [25, 150, 200, 250], "log10_Pa": {"r²SCAN-D4": [-6.7, 0.6, 2.4, 3.9], "r²SCAN+rVV10": [-9.3, -1.2, 0.8, 2.4], "PBE0-D4": [-6.0, 1.1, 2.9, 4.3]}, "K_at_which_it_is_133_Pa_(1_Torr)": {"rev-vdW-DF2": 483, "r²SCAN-D4": 464, "r²SCAN+rVV10": 513, "PBE0-D4": 451, "range": "62 K, 13% of their mean size"}}, "parts_of_the_first_static_energy_kJ_per_mol": {"parting_the_rigid_molecules_in_rev-vdW-DF2": 158.8, "their_relaxing_in_the_gas_in_rev-vdW-DF2": -6.6, "the_D4_term_of_r²SCAN-D4": 95.8, "the_D4_term_of_PBE0-D4": 163.8}, "in_rev-vdW-DF2": {"mean_bonds_Å": {"measured": {"Cu–O": 1.932, "Cu–N": 1.937}, "relaxed_crystal": {"Cu–O": 1.965, "Cu–N": 1.928}, "gas": {"Cu–O": 1.957, "Cu–N": 1.938}}, "crystal": {"density_g_per_cm3": 1.407, "short_contacts_between_molecules_Å": {"N···H": 2.61, "C···H": 2.75, "C···C": 3.41, "Cu···C": 3.81}, "lowest_optical_modes_at_Γ_cm-1": "22 24 37 38 40 40 48 49 50 50 53 53", "space_group": "P4_12_12", "hall_symbol": "P 4abw 2nw", "cell_Å_and_degrees": [11.759, 11.759, 13.247, 90.0, 90.0, 90.0], "fractional_sites": "Cu 0.4578 0.4578 0.0000; O 0.4239 0.4184 0.1410; N 0.3584 0.5841 0.0291; C 0.1415 0.5818 0.3153; C 0.2167 0.4936 0.3359; C 0.1416 0.6506 0.2287; C 0.3061 0.4519 0.2774; C 0.2099 0.6483 0.1435; C 0.3437 0.4810 0.1800; C 0.3014 0.5751 0.1161; C 0.4375 0.6995 0.8917; C 0.2304 0.6447 0.8899; C 0.3329 0.6749 0.9566; H 0.0765 0.5999 0.3721; H 0.2047 0.4505 0.4085; H 0.0770 0.7176 0.2274; H 0.3552 0.3819 0.3100; H 0.1879 0.7136 0.0881; H 0.5129 0.7128 0.9395; H 0.4240 0.7771 0.8466; H 0.4545 0.6285 0.8396; H 0.1529 0.6296 0.9348; H 0.2493 0.5675 0.8459; H 0.2130 0.7147 0.8367; H 0.3135 0.7532 0.9997"}, "gas": {"Cu(C10H12NO)2": {"search": "The learned potential OrbMol-v2 relaxed 24 shaken starts, with any groups turned, and no other isomer tried. DFT relaxed the shape that it has in the crystal's start, and the potential's lowest. They ended within 0.3 kJ/mol.", "ligand_atoms_at_bonding_distance": "Cu has 2 N and 2 O", "dipole_D_in_r²SCAN": 0.59, "symmetry_within_0.3_Å": {"symmetry_number": 2, "is_chiral": true}, "lowest_modes_cm-1": "22 32 44 59 61 87 99 111 128 129 131 145", "structure_Å": "Cu -0.066 0.017 0.073; O 1.671 0.439 0.869; O -1.149 -0.577 -1.445; N 0.170 -1.624 1.075; N -0.682 1.760 -0.510; C 4.026 -2.433 3.362; C -3.184 2.210 -4.291; C 4.182 -1.089 3.051; C -3.214 0.833 -4.118; C 2.978 -3.267 2.948; C -2.460 3.130 -3.520; C 3.375 -0.262 2.268; C -2.550 0.044 -3.179; C 1.842 -2.985 2.208; C -1.669 2.939 -2.398; C 2.168 -0.518 1.592; C -1.687 0.391 -2.123; C 1.369 -1.763 1.646; C -1.351 1.758 -1.665; C -2.225 -2.157 1.160; C -0.619 -3.609 -0.163; C -0.341 2.836 1.670; C 1.071 3.490 -0.334; C -0.805 -2.720 1.073; C -0.305 3.013 0.150; H 4.804 -2.893 3.976; H -3.767 2.619 -5.120; H 5.074 -0.604 3.461; H -3.834 0.276 -4.828; H 3.066 -4.314 3.259; H -2.529 4.171 -3.852; H 3.717 0.768 2.132; H -2.699 -1.037 -3.254; H 1.203 -3.851 2.027; H -1.214 3.854 -2.015; H -2.331 -1.508 2.043; H -2.949 -2.982 1.249; H -2.470 -1.574 0.261; H -1.330 -4.450 -0.140; H 0.401 -4.019 -0.211; H -0.799 -3.020 -1.074; H -1.330 2.477 1.994; H -0.145 3.801 2.163; H 0.422 2.116 1.998; H 1.835 2.746 -0.069; H 1.332 4.450 0.138; H 1.084 3.626 -1.427; H -0.647 -3.330 1.983; H -1.061 3.782 -0.100"}}}, "run_times": ["r²SCAN single point on a molecule, to choose its spin, in VASP, 2 runs (49 atoms): 143 to 381 s each on 16 vCPUs (AMD EPYC, Intel Xeon).", "rev-vdW-DF2 relaxation of a crystal and its cell in VASP (196 atoms): 2,140 s on 16 vCPUs (AMD EPYC).", "rev-vdW-DF2 force constants of a crystal by finite differences in VASP, 6 runs (196 atoms): 3,494 to 6,385 s each on 16 vCPUs (AMD EPYC, Intel Xeon).", "phonons and free energies from the force constants, in Phonopy (196 atoms): 7 s on 4 vCPUs (AMD EPYC).", "single points on a crystal, up to r²SCAN+rVV10, in VASP (196 atoms): 2,746 s on 16 vCPUs (Intel Xeon).", "single points on a crystal, up to PBE0, in VASP (196 atoms): 25,242 s on 32 vCPUs (Intel Xeon).", "rev-vdW-DF2 single point on a molecule in its crystal's shape, in VASP (49 atoms): 2,127 s on 16 vCPUs (Intel Xeon).", "a search of a molecule's shapes, with the learned potential OrbMol-v2 (49 atoms): 123 s on 8 vCPUs (AMD EPYC).", "rev-vdW-DF2 relaxation of a molecule in VASP, 2 runs (49 atoms): 1,559 to 2,037 s each on 16 vCPUs (AMD EPYC, Intel Xeon).", "rev-vdW-DF2 force constants of a molecule by finite differences in VASP, 4 runs (49 atoms): 3,405 to 5,500 s each on 16 vCPUs (AMD EPYC, Intel Xeon).", "single points on a molecule, up to r²SCAN+rVV10, in VASP (49 atoms): 1,691 s on 16 vCPUs (AMD EPYC).", "single points on a molecule, up to PBE0, in VASP (49 atoms): 1,522 s on 16 vCPUs (AMD EPYC)."]}